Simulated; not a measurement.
{"formula": "AlTiTaO6", "space_group": "P-31c", "property": "effective masses", "method": {"name": "r²SCAN without spin–orbit coupling or phonons, as the bare bands' conductivity masses, averaged over each edge's carriers at 300 K", "program": "The DFT code and BoltzTraP2 26.3.1", "known_error": "In our tests against HSE06 with spin–orbit coupling, r²SCAN's mean masses were 8% off for the electrons of 12 semiconductors and 13% off for the holes of nine, which were mostly too light."}, "notes": ["A carrier's mass is the harmonic mean over directions.", "The distance to the next band is the least at one k-point, among the states within 0.1 eV of the edge.", "The remaining notes are on the crystal's structure and ground state.", "The gap in r²SCAN is typically 20 to 30% too narrow, by our tests."], "structure": {"cell": {"a": 4.872, "c": 8.792}, "sites": [["Al", "2c", "1/3", "2/3", 0.25], ["Ti", "2d", "2/3", "1/3", 0.25], ["Ta", "2b", 0, 0, 0], ["O", "12i", 0.008, 0.3393, 0.1312]], "relaxed_in": "r²SCAN", "starting_structure": "a calculated one from the Alexandria database"}, "values": {"electron_mass_mₑ": 1.3, "electron_masses_by_direction_mₑ": {"in the ab plane": 1.2, "along c": 1.3}, "electron_density_of_states_mass_mₑ": 2.7, "effective_density_of_conduction_states_at_300_K_per_cm3": 1.1e+20, "conduction_bottom_at": "M", "distance_to_the_next_conduction_band_eV": 0.28, "hole_mass_mₑ": 1.1, "hole_masses_by_direction_mₑ": {"in the ab plane": 3.4, "along c": 0.46}, "hole_density_of_states_mass_mₑ": 1.6, "effective_density_of_valence_states_at_300_K_per_cm3": 5e+19, "valence_top_at": "Γ", "distance_to_the_next_valence_band_eV": 0.09}, "ground_state": {"method": "r²SCAN", "program": "dft", "energy_above_hull_meV_per_atom": 52, "magnetic_order": "none"}, "notes_on_the_results": {"notes": ["The remaining notes are on the crystal's structure and ground state.", "Another structure of this formula, one from the Materials Project in space group P4_2nm, lies 27 meV per atom below the crystal."]}, "run_times": {"this_property": ["r²SCAN single point with band energies (18 atoms, 75 k-points, bands at 50 k-points): 14 s on 4 vCPUs (AMD EPYC).", "r²SCAN single point with band energies, 4 runs (18 atoms, 75 k-points): from 8 s (bands at 228 k-points) to 13 s (bands at 320 k-points) on 16 vCPUs (AMD EPYC), summing to 43 s.", "BoltzTraP2, band interpolation and Boltzmann transport (18 atoms, 9 bands, 527 irreducible k-points): 11 s on 4 vCPUs (AMD EPYC).", "Together these used 13 vCPU-minutes."]}}